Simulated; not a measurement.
{"formula": "RbCeTeSe", "space_group": "R3m", "property": "orbital make-up of the electronic states", "method": {"name": "r²SCAN+rVV10, with Löwdin's projections of the states", "program": "our DFT code", "known_error": "In our tests on 61 crystals, our DFT code and VASP agreed within 0.05 eV on a centre and 1 point on a share nine times in ten, but another choice of orbitals often changes a share by 10 to 60% of itself, and typically moves a centre by 0.1 eV, or by 0.3 for an early metal's d and 0.7 for a metal's p."}, "notes": ["Our DFT code projects the states on free atoms' orbitals, made orthogonal by Löwdin's method, and our own script averages over energy, so counts and shares are approximate.", "A shell's centre is the mean energy of the middle 80% of its filled states, over all its element's atoms, and its marks are the means around their 10% and 90% points. Its count includes its share of the bonds, so a formally empty shell has one too.", "Energies are from the valence-band top, and states are counted down to −12 eV, or −17 for Rb 4p, Ce 5d, Te 5s, Te 5p and Se 4p. A shell may have gaps between its marks, so its centre is a mean and needn't be a level. Weight in a distant band can pull a mark far out, and the centre too.", "The shares of the highest filled and the lowest empty state are means over any states that are degenerate with them. Those within 0.3 eV can differ, since a flatter band nearby can outweigh that state.", "The rest of the states lies in shells that aren't named, such as most elements' outer s, or in no orbital, as between the atoms. Most metals' empty p shells aren't projected on, so their neighbours' counts and shares take in part of that weight.", "The d shell of Ce is wide enough to take in part of the neighbours' states, so its weight in the filled states can be too high.", "These states are calculated without spin–orbit coupling, which would split Ce 4f, Rb 4p, Se 4p and Te 5p.", "The remaining notes are on the crystal's structure and ground state.", "r²SCAN leaves the 4f electron of trivalent Ce at the Fermi level, which can make an insulator a metal. A partly filled 4f shell has several states in r²SCAN, and a calculation can end in one that is up to 0.1 eV per atom above the lowest.", "r²SCAN+rVV10 can choose the wrong magnetic order, or give one to a crystal that really has none."], "caution": "The crystal's structure or ground state is in some doubt; see the notes after the results.", "values": {"filled_shells": {"Rb 4p": {"electrons_per_atom": 6.0, "centre_eV": -11.62, "lower_mark_eV": -11.8, "upper_mark_eV": -11.4}, "Ce 5d": {"electrons_per_atom": 1.7, "centre_eV": null, "lower_mark_eV": null, "upper_mark_eV": -1.7}, "Ce 4f": {"electrons_per_atom": 1.2, "centre_eV": -0.19, "lower_mark_eV": -1.7, "upper_mark_eV": 0.0}, "Te 5s": {"electrons_per_atom": 1.7, "centre_eV": -10.37, "lower_mark_eV": -11.0, "upper_mark_eV": -10.3}, "Te 5p": {"electrons_per_atom": 4.8, "centre_eV": -1.99, "lower_mark_eV": -3.0, "upper_mark_eV": -1.4}, "Se 4p": {"electrons_per_atom": 4.8, "centre_eV": -2.62, "lower_mark_eV": -3.3, "upper_mark_eV": -1.7}}, "shares_within_0.3_eV_of_the_valence_band_top_percent": {"Ce 4f": 99}, "shares_within_0.3_eV_of_the_conduction_band_bottom_percent": {"Ce 4f": 90, "Ce 5d": 5, "Te 5p": 1, "Se 4p": 1, "the rest": 2}, "shares_of_the_highest_filled_state_percent": {"Ce 4f": 100}, "shares_of_the_lowest_empty_state_percent": {"Ce 4f": 93, "Ce 5d": 5, "the rest": 1}}, "structure": {"cell": {"a": 4.523, "c": 24.492}, "sites": [["Rb", "3a", 0, 0, 0], ["Ce", "3a", 0, 0, 0.49], ["Te", "3a", 0, 0, 0.2319], ["Se", "3a", 0, 0, 0.7616]], "relaxed_in": "r²SCAN+rVV10", "starting_structure": "a calculated one from the Open Quantum Materials Database"}, "ground_state": {"method": "r²SCAN+rVV10", "program": "our DFT code", "energy_above_hull_meV_per_atom": 11, "magnetic_order": "antiferromagnetic", "kind_of_order_is_decided_in_this_method": false}, "notes_on_the_results": {"notes": ["Part of Ce 5d lies far down, among the s bands, which pull its lower mark down to −10.0 eV, and can pull its centre too, which comes out at −3.16 eV, so neither is given as a value.", "The highest energy at which Rb 4p holds most of the states is −11.47 eV, and the next band begins 0.95 eV above that.", "The remaining notes are on the crystal's structure and ground state.", "The magnetic order is undecided, since the lowest states are too close to rank with confidence.", "Beside the open 4f shell of trivalent Ce, the gap in r²SCAN+rVV10 usually opens at the 4f levels, and one of this size was typically a third of HSE06's in our tests."]}, "run_times": {"this_property": ["Our DFT code, r²SCAN+rVV10 single point with density of states (8 atoms, 112 k-points, 672-point k-mesh for the density of states, spin-polarised): 64 s on 16 vCPUs (AMD EPYC)."]}}